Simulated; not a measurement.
{"formula": "Cs2Tl2TeSe2", "space_group": "C2/m", "property": "effective masses", "method": {"name": "r²SCAN+rVV10 without spin–orbit coupling or phonons, as the bare bands' conductivity masses, averaged over each edge's carriers at 300 K", "program": "The DFT code and BoltzTraP2 26.3.1", "known_error": "In our tests against HSE06 with spin–orbit coupling, r²SCAN's mean masses were 8% off for the electrons of 12 semiconductors and 13% off for the holes of nine, which were mostly too light."}, "notes": ["A carrier's mass is the harmonic mean over directions.", "The distance to the next band is the least at one k-point, among the states within 0.1 eV of the edge.", "Coordinates of k are in the reciprocal axes of the conventional cell."], "caution": "The crystal's structure or ground state is in some doubt; see the notes after the results.", "values": {"electron_mass_mₑ": 0.58, "electron_masses_by_direction_mₑ": {"along b": 0.31, "at 21° from [101]": 0.67, "at 7° from [10−1]": 2.1}, "electron_density_of_states_mass_mₑ": 1.1, "effective_density_of_conduction_states_at_300_K_per_cm3": 3e+19, "conduction_bottom_at": "near k = (0.24, 0, 0.04)", "distance_to_the_next_conduction_band_eV": 1.63, "hole_mass_mₑ": 0.97, "hole_masses_by_direction_mₑ": {"along b": 0.55, "at 14° from [101]": 0.89, "at 13° from [10−1]": 6.4}, "hole_density_of_states_mass_mₑ": 3.1, "effective_density_of_valence_states_at_300_K_per_cm3": 1.4e+20, "valence_top_at": "near k = (0.06, 0.22, 0.46)", "distance_to_the_next_valence_band_eV": 0.05}, "structure": {"cell": {"a": 15.301, "b": 4.471, "c": 9.968, "beta": 122.5}, "sites": [["Cs", "4i", 0.453, 0, 0.2636], ["Tl", "4i", 0.197, 0, 0.3097], ["Te", "2a", 0, 0, 0], ["Se", "4i", 0.1601, 0, 0.5703]], "relaxed_in": "r²SCAN+rVV10", "starting_structure": "a calculated one from the Alexandria database"}, "ground_state": {"method": "r²SCAN+rVV10", "program": "dft", "energy_above_hull_meV_per_atom": 65, "magnetic_order": "none"}, "notes_on_the_results": {"notes": ["The remaining notes are on the crystal's structure and ground state.", "In r²SCAN+rVV10, a gap as narrow as this crystal's is often half the real one, or less."]}, "run_times": {"this_property": ["r²SCAN+rVV10 single point with band energies, 6 runs (7 atoms, 96 k-points): from 11 s (bands at 58 k-points) to 36 s (bands at 320 k-points) on 16 vCPUs (Intel Xeon), summing to 2.1 min.", "r²SCAN+rVV10 single point with band energies (7 atoms, 96 k-points, bands at 2 k-points): 21 s on 4 vCPUs (Intel Xeon).", "BoltzTraP2, band interpolation and Boltzmann transport (7 atoms, 3 bands, 656 irreducible k-points): 27 s on 4 vCPUs (Intel Xeon).", "Together these used 36 vCPU-minutes."]}}